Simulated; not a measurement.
{"formula": "Mn2TaSe6", "space_group": "C2/m", "property": "surface energy and work function", "of": {"face": "(4 0 -1)", "termination": "Se (out of MnSe), with Mn (out of MnSe) at 1.02 Å and Se at 1.10 Å beneath it as cut"}, "method": {"name": "r²SCAN+rVV10 on a slab", "program": "dft", "known_error": "In our r²SCAN tests on four faces of Fe and Ni, work functions were 0.25 to 1.0 eV too low, and Fe's mean surface energy matched measurement; other magnets' are untested."}, "notes": ["The slab was started in the crystal's magnetic order, and no other was tried at the face.", "The surface stress is rough: in our test on one face of a metal, it went from 0.8 to 1.9 N/m with the mesh and the thickness.", "Layers, chains or molecules can stay where the learned potential left them, with forces under the limit, so the outer atoms' moves are unsure.", "The moments are sizes, for each element's outermost atoms, however deep those lie. Each is within a sphere whose radius is about 0.4 of its atom's shortest bond, so a change in that bond at the face changes the value by that alone.", "The cut isn't flat, but goes round some atoms.", "The cut breaks 3.4 Mn–Se (2.47 Å) bonds per nm², for the two new faces together.", "The slab is bare and stoichiometric. A learned potential (PET-OMat) chose its cut and starting positions, from which r²SCAN+rVV10 relaxed it. A reconstruction may have been missed, and no other thickness was tried.", "The values leave out spin–orbit coupling.", "The remaining notes are on the crystal's structure and ground state.", "Without a U, r²SCAN+rVV10 can turn an insulating sulfide or selenide with moments into a metal, as r²SCAN did GaV₄S₈ in our tests, though most such metals had no gap in HSE06 either.", "r²SCAN+rVV10 can give a metal moments that are too large, or that the real one lacks, and can choose the wrong order."], "values": {"surface_energy_J_per_m2": 0.32, "work_function_eV": 5.29, "tensile_surface_stress_averaged_over_directions_N_per_m": 0.4, "outer_atoms_move_out_from_slab_middle_A": {"Se": -0.08}, "moment_within_spheres_of_topmost_atoms_μB": {"Mn": 3.61}, "their_moment_within_spheres_in_the_crystal_μB": {"Mn": 3.47}}, "structure": {"cell": {"a": 13.442, "b": 3.565, "c": 8.612, "beta": 106.74}, "sites": [["Mn", "4i", 0.3325, 0, 0.6665], ["Ta", "2a", 0, 0, 0], ["Se", "4i", 0.1444, 0, 0.5233], ["Se", "4i", 0.1955, 0, 0.1408], ["Se", "4i", 0.4726, 0, 0.2018]], "relaxed_in": "r²SCAN+rVV10", "starting_structure": "a calculated one from the Alexandria database", "slab": {"atoms": 36, "thickness_A": 13.4, "surface_cell": {"a": 3.56, "b": 16.68, "gamma": 83.9}}}, "ground_state": {"method": "r²SCAN+rVV10", "program": "dft", "energy_above_hull_meV_per_atom": 26, "magnetic_order": "ferromagnetic"}, "notes_on_the_results": {"notes": ["Another cut of this face gives 0.34 J/m², as the mean of its two sides."]}, "run_times": {"this_property": ["The learned potential PET-OMat, first guess at the structure, which DFT may not use (9 atoms): 11 s on 4 vCPUs (AMD EPYC).", "The learned potential PET-OMat, screening and relaxations of candidate slabs, 2 runs (at most 96 atoms): 75 s (1 face) and 3.1 min (16 faces) on 16 vCPUs (AMD EPYC).", "r²SCAN+rVV10 relaxation in a fixed cell, 3 runs (spin-polarised, cell with vacuum): from 47 s (18 atoms, 44 k-points, 7 steps) to 3.7 min (36 atoms, 33 k-points, 7 steps) on 16 vCPUs (AMD EPYC), summing to 7.7 min.", "r²SCAN+rVV10 single point, 5 runs (spin-polarised): from 48 s (9 atoms, 1,280 k-points) to 2.9 min (36 atoms, 64 k-points, cell with vacuum) on 16 vCPUs, summing to 7.9 min.", "Together these used 5.3 vCPU-hours.", "These runs were for 3 cuts of its faces together."]}}